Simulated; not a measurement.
{"formula": "KLiPdF5", "space_group": "C2/c", "property": "electric field gradients and quadrupole couplings", "method": {"name": "r²SCAN", "program": "dft", "known_error": "In our tests on 74 crystals, none a known magnet or with a U, 83 quadrupole couplings lay typically 10% from the measured ones, but small ones can be far off, and in four salts with nearly degenerate d orbitals Fe's Mössbauer splittings were mostly 1.6 to 3 times too large."}, "notes": ["The gradients are for atoms at rest. Vzz is the tensor's principal value of largest size. A coupling is the size of eQVzz/h, for the isotope's tabulated quadrupole moment Q (Stone, IAEA, INDC(NDS)-0833, 2021). A site's number counts its element's sites in the structure's order.", "The gradients are those of the magnetic state, whose order, uneven filling of the orbitals or slight distortion can give a site a gradient or an asymmetry that the structure's symmetry forbids. Where it makes a site's atoms differ, the largest is given. An NQR line leaves out the hyperfine field of that order, which would split it.", "The remaining notes are on the crystal's structure and ground state.", "r²SCAN can choose the wrong magnetic order, or give one to a crystal that really has none."], "caution": "The crystal's structure or ground state is in some doubt; see the notes after the results.", "structure": {"cell": {"a": 7.264, "b": 9.061, "c": 8.096, "beta": 114.59}, "sites": [["K", "4e", 0, 0.0743, 0.25], ["Li", "4e", 0, 0.4551, 0.25], ["Pd", "4c", 0.25, 0.25, 0], ["F", "4e", 0, 0.7901, 0.25], ["F", "8f", 0.0679, 0.3181, 0.107], ["F", "8f", 0.2475, 0.4533, 0.91]], "relaxed_in": "r²SCAN", "starting_structure": "a calculated one from the Alexandria database"}, "values": {"sites": {"K": {"Vzz_1e21_V_per_m2": 2.87, "asymmetry": 0.29, "isotope": "39K", "quadrupole_coupling_size_MHz": 4.18, "highest_NQR_line_MHz": 2.12}, "Li": {"Vzz_1e21_V_per_m2": -0.073, "asymmetry": 0.36, "Vzz_axis": "at 89° to its shortest bond (to F)", "isotope": "7Li", "quadrupole_coupling_size_MHz": 0.07, "highest_NQR_line_MHz": 0.036}, "Pd": {"Vzz_1e21_V_per_m2": null}, "F1": {"Vzz_1e21_V_per_m2": 19.1, "asymmetry": 0.07}, "F2": {"Vzz_1e21_V_per_m2": 17.7, "asymmetry": 0.06}, "F3": {"Vzz_1e21_V_per_m2": 15.8, "asymmetry": 0.11}}}, "ground_state": {"method": "r²SCAN", "program": "dft", "energy_above_hull_meV_per_atom": 35, "magnetic_order": "antiferromagnetic"}, "notes_on_the_results": {"notes": ["In 10²¹ V/m², Vzz comes out as −19.8 (asymmetry 0.08) at Pd. That isn't given as a value, since it's what is left of large parts that cancel, on which our codes have disagreed.", "The remaining notes are on the crystal's structure and ground state.", "Without a U, the gap in r²SCAN of a compound with moments on an open d shell can be several times too narrow."]}, "run_times": {"this_property": ["r²SCAN single point with electric field gradients (16 atoms, 160 k-points, spin-polarised): 76 s on 16 vCPUs (Intel Xeon)."]}}